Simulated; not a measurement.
{"formula": "SiAs", "space_group": "C2/m", "property": "self-trapping of a carrier as a small polaron", "of": {"carrier": "hole"}, "method": {"name": "r²SCAN+rVV10 supercell at one k-point, searched from several distortions in PBEsol, with the carrier's self-interaction avoided by taking its energy from an orbital of the distorted, neutral cell and its forces from a run with a twentieth of it", "program": "VASP 6.6.1, with our DFT code for the permittivities", "known_error": "In 34 cases in oxides and halides, of which only three were free holes, it agreed with measurement on whether a carrier traps itself."}, "notes": ["Only a few of the crystal's bonds and sites were distorted, so a trap elsewhere isn't ruled out.", "The remaining notes are on the crystal's structure and ground state.", "The gap in r²SCAN+rVV10 is typically 20 to 30% too narrow, by our tests."], "structure": {"cell": {"a": 16.235, "b": 3.67, "c": 9.63, "beta": 107.04}, "sites": [["Si", "4i", 0.0665, 0, 0.0901], ["Si", "4i", 0.2629, 0, 0.7063], ["Si", "4i", 0.368, 0, 0.5853], ["As", "4i", 0.0383, 0, 0.322], ["As", "4i", 0.3342, 0, 0.3282], ["As", "4i", 0.3496, 0, 0.9524]], "relaxed_in": "r²SCAN+rVV10", "starting_structure": "a calculated one from the Open Quantum Materials Database"}, "values": {"trapping_energy_eV": 0.0}, "ground_state": {"method": "r²SCAN+rVV10", "program": "our DFT code", "energy_above_hull_meV_per_atom": 0, "magnetic_order": "none"}, "notes_on_the_results": {"notes": ["The supercell has 48 atoms, and its images lie 9.8 Å apart. In that cell, at one mean-value k-point, away from Γ, VASP relaxed five starting distortions with PBEsol, in which none bound the hole, and then the likeliest of them with r²SCAN+rVV10. In r²SCAN+rVV10, at that k-point, the undistorted cell's highest filled orbital is 65% on As and 35% on Si, counting only what lies within spheres about the atoms.", "No self-trapped hole was found. From the likeliest starting structure it spread too far to count as localised in both functionals, even when the forces that it exerts on the atoms were artificially increased. So the trapping energy is given as 0. A large polaron, wider than the cell, isn't ruled out.", "A starting distortion around a single atom was calculated for As, and for no other element. A lower state may have been missed, since the starting structures covered none of the three sites of Si."]}, "run_times": {"this_property": ["Our DFT code, r²SCAN single point, 2 runs (12 atoms): 6 s (36 k-points) and 26 s (144 k-points) on 4 vCPUs (Intel Xeon).", "Our DFT code, r²SCAN single point with band energies, 4 runs (12 atoms, 36 k-points): from 7 s (bands at 15 k-points) to 22 s (bands at 90 k-points) on 4 vCPUs, summing to 50 s.", "Our DFT code, r²SCAN DFPT Γ-point phonons, permittivity and Born charges with their ground state (12 atoms, 96 k-points, further k-points of its own for the field's response): 77 s on 16 vCPUs (AMD EPYC).", "pydefect, finite-size charge corrections: 2 s on 4 vCPUs (AMD EPYC)."]}}